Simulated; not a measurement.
{"formula": "SrO", "space_group": "Fm-3m", "property": "the elastic constants, and the bulk, shear and Young's moduli", "method": {"name": "small strains, starting from the crystal as relaxed in BEEF-vdW", "program": "VASP 6.6.1", "run_in": "BEEF-vdW", "as_run": ["VASP strained the relaxed crystal, in BEEF-vdW."], "in_general": "The cell is strained slightly along each independent direction, its atoms are relaxed, and the elastic constants are read from the stresses, in the ground state's own method and magnetic order. The moduli are Hill's means for a dense polycrystal at 0 K. They say how a perfect crystal gives at first, and nothing of when it yields or breaks. Our DFT code, VASP or ABINIT gives the forces and stresses, and our own scripts fit the constants to them. Outside our DFT code they also relax the atoms, and they correct VASP's stress for its cutoff."}, "notes": ["VASP strained the relaxed crystal, in BEEF-vdW."], "structure": {"cell": {"a": 5.222}, "sites": [["Sr", "4a", 0, 0, 0], ["O", "4b", 0.5, 0.5, 0.5]], "relaxed_in": "BEEF-vdW", "starting_structure": "a measured one from the Crystallography Open Database"}, "values": {"bulk_modulus_in_GPa": 81, "shear_modulus_in_GPa": 55, "Young's_modulus_in_GPa": 134}, "notes_on_the_results": {"notes": ["Elastic constants in GPa (atoms relaxed under strains of about 1%): C₁₁ = 156, C₁₂ = 43.6, C₄₄ = 54.1.", "A polycrystal, by Hill's mean: bulk modulus 80.9 GPa, shear modulus 54.8 GPa, Young's modulus 134 GPa, Poisson's ratio 0.22."]}, "run_times": {"this_calculation": ["The learned potential PET-OMat, finite-difference Hessian to precondition DFT's relaxation, 2 runs (2 atoms): 1 s each on 4 vCPUs (AMD EPYC).", "VASP, BEEF-vdW relaxation in a fixed cell for the elastic constants, 2 runs (2 atoms, 8×8×8 k-mesh, 1 step): 22 to 26 s each on 16 vCPUs (AMD EPYC).", "Together these used 13 vCPU-minutes."]}}